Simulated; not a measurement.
{"formula": "MnH2CPO6", "space_group": "C2/m", "property": "infrared spectrum", "method": {"name": "r²SCAN+U (U = 1.7 eV on Mn), from the harmonic vibrations at Γ and the Born charges, with those charges from Berry phases, and with the electronic permittivity in HSE06", "program": "dft", "known_error": "In our tests of r²SCAN on 200 measured infrared and Raman lines of 41 crystals, half of the frequencies were within 1.6% and nine in ten within 7%, soft ones worst, but no intensity was compared with a measurement; none of those tests was on a magnet."}, "notes": ["In our tests HSE06's electronic permittivity was 5% below the measured one in MnO, and 7 to 25% below PBEsol+U's in four oxides.", "By symmetry, the optical modes are 16Ag + 17Bg, seen in Raman spectra alone; and 14Au + 16Bu, seen in infrared spectra alone.", "Only a few kinds of bond are examined in naming a mode's motion, so it may also stretch others.", "The lines are at their harmonic, transverse frequencies. Stability away from Γ wasn't calculated. Intensities are areas, averaged over directions and for a mole of the formula as it's written. A relative one has the largest as 100, and is null where symmetry forbids the line. Brackets give the direction of the field that is absorbed. Only the main shares of the kinetic energy are given.", "Harmonic stretches of bonds to H lie several per cent above the real ones.", "The remaining notes are on the crystal's structure and ground state.", "In our tests on oxides of divalent Mn or Ni, the gap in r²SCAN with a U was mostly too narrow, by up to 1.8 eV.", "r²SCAN+U can choose the wrong magnetic order, or give one to a crystal that really has none."], "structure": {"cell": {"a": 5.999, "b": 15.053, "c": 5.517, "beta": 111.87}, "sites": [["Mn", "4g", 0, 0.1922, 0], ["H", "8j", 0.2213, 0.4049, 0.3228], ["C", "4i", 0.103, 0, 0.9478], ["P", "4h", 0, 0.329, 0.5], ["O", "8j", 0.1114, 0.2758, 0.7503], ["O", "8j", 0.1787, 0.0744, 0.9106], ["O", "8j", 0.2084, 0.39, 0.4926]], "relaxed_in": "r²SCAN+U (U = 1.7 eV on Mn)", "starting_structure": "a measured one from the Crystallography Open Database"}, "values": {"infrared_active_lines": 30, "strongest_line_cm-1": 3125, "its_intensity_km_per_mol": 5052, "total_intensity_km_per_mol": 12199, "highest_polar_longitudinal_frequency_cm-1": 3262, "lines": [{"frequency_cm-1": 68, "symmetry": "Bg", "relative_intensity": null, "raman_active": true, "kinetic_energy": "O 82%", "motion": "turns H₂PO₄ groups"}, {"frequency_cm-1": 111, "symmetry": "Bu (⊥ b)", "relative_intensity": 0, "raman_active": false, "kinetic_energy": "O 85%", "motion": "turns H₂PO₄ groups"}, {"frequency_cm-1": 111, "symmetry": "Bg", "relative_intensity": null, "raman_active": true, "kinetic_energy": "Mn 62%, O 24%"}, {"frequency_cm-1": 128, "symmetry": "Ag", "relative_intensity": null, "raman_active": true, "kinetic_energy": "O 72%, P 20%", "motion": "shifts H₂PO₄ groups"}, {"frequency_cm-1": 133, "symmetry": "Bg", "relative_intensity": null, "raman_active": true, "kinetic_energy": "O 79%"}, {"frequency_cm-1": 138, "symmetry": "Bu (⊥ b)", "relative_intensity": 1, "raman_active": false, "kinetic_energy": "O 53%, Mn 28%, C 17%", "motion": "shifts C₂O₄ groups"}, {"frequency_cm-1": 145, "symmetry": "Ag", "relative_intensity": null, "raman_active": true, "kinetic_energy": "O 71%"}, {"frequency_cm-1": 146, "symmetry": "Bu (⊥ b)", "relative_intensity": 0, "raman_active": false, "kinetic_energy": "O 72%"}, {"frequency_cm-1": 157, "symmetry": "Bg", "relative_intensity": null, "raman_active": true, "kinetic_energy": "O 76%"}, {"frequency_cm-1": 163, "symmetry": "Au (∥ b)", "relative_intensity": 0, "raman_active": false, "kinetic_energy": "O 63%, Mn 20%"}, {"frequency_cm-1": 169, "symmetry": "Bg", "relative_intensity": null, "raman_active": true, "kinetic_energy": "O 59%, Mn 35%"}, {"frequency_cm-1": 184, "symmetry": "Ag", "relative_intensity": null, "raman_active": true, "kinetic_energy": "O 68%, Mn 25%"}, {"frequency_cm-1": 187, "symmetry": "Au (∥ b)", "relative_intensity": 0, "raman_active": false, "kinetic_energy": "O 92%", "motion": "bends C₂O₄ groups"}, {"frequency_cm-1": 204, "symmetry": "Bu (⊥ b)", "relative_intensity": 4, "raman_active": false, "kinetic_energy": "Mn 50%, O 38%"}, {"frequency_cm-1": 215, "symmetry": "Bg", "relative_intensity": null, "raman_active": true, "kinetic_energy": "O 70%, Mn 22%"}, {"frequency_cm-1": 220, "symmetry": "Bu (⊥ b)", "relative_intensity": 3, "raman_active": false, "kinetic_energy": "O 70%, Mn 23%", "motion": "turns H₂PO₄ groups"}, {"frequency_cm-1": 232, "symmetry": "Bg", "relative_intensity": null, "raman_active": true, "kinetic_energy": "O 60%, P 19%, Mn 19%", "motion": "stretches Mn–O"}, {"frequency_cm-1": 233, "symmetry": "Bu (⊥ b)", "relative_intensity": 0, "raman_active": false, "kinetic_energy": "O 53%, Mn 20%, P 16%"}, {"frequency_cm-1": 238, "symmetry": "Au (∥ b)", "relative_intensity": 0, "raman_active": false, "kinetic_energy": "O 97%", "motion": "turns H₂PO₄ groups"}, {"frequency_cm-1": 239, "symmetry": "Ag", "relative_intensity": null, "raman_active": true, "kinetic_energy": "Mn 55%, O 43%"}, {"frequency_cm-1": 253, "symmetry": "Au (∥ b)", "relative_intensity": 3, "raman_active": false, "kinetic_energy": "Mn 48%, O 39%", "motion": "stretches Mn–O"}, {"frequency_cm-1": 276, "symmetry": "Bg", "relative_intensity": null, "raman_active": true, "kinetic_energy": "O 64%, Mn 25%", "motion": "stretches Mn–O"}, {"frequency_cm-1": 345, "symmetry": "Ag", "relative_intensity": null, "raman_active": true, "kinetic_energy": "O 97%", "motion": "bends H₂PO₄ groups"}, {"frequency_cm-1": 361, "symmetry": "Au (∥ b)", "relative_intensity": 0, "raman_active": false, "kinetic_energy": "O 95%", "motion": "bends H₂PO₄ groups"}, {"frequency_cm-1": 409, "symmetry": "Ag", "relative_intensity": null, "raman_active": true, "kinetic_energy": "O 94%", "motion": "bends H₂PO₄ groups"}, {"frequency_cm-1": 409, "symmetry": "Au (∥ b)", "relative_intensity": 0, "raman_active": false, "kinetic_energy": "O 88%", "motion": "bends C₂O₄ groups"}, {"frequency_cm-1": 457, "symmetry": "Au (∥ b)", "relative_intensity": 0, "raman_active": false, "kinetic_energy": "O 87%", "motion": "bends H₂PO₄ groups"}, {"frequency_cm-1": 477, "symmetry": "Bu (⊥ b)", "relative_intensity": 3, "raman_active": false, "kinetic_energy": "O 44%, C 40%"}, {"frequency_cm-1": 503, "symmetry": "Bu (⊥ b)", "relative_intensity": 4, "raman_active": false, "kinetic_energy": "O 60%, C 27%", "motion": "bends H₂PO₄ groups"}, {"frequency_cm-1": 508, "symmetry": "Au (∥ b)", "relative_intensity": 3, "raman_active": false, "kinetic_energy": "O 87%", "motion": "bends H₂PO₄ groups"}, {"frequency_cm-1": 514, "symmetry": "Bg", "relative_intensity": null, "raman_active": true, "kinetic_energy": "O 71%, P 20%", "motion": "bends H₂PO₄ groups"}, {"frequency_cm-1": 515, "symmetry": "Ag", "relative_intensity": null, "raman_active": true, "kinetic_energy": "O 82%"}, {"frequency_cm-1": 534, "symmetry": "Ag", "relative_intensity": null, "raman_active": true, "kinetic_energy": "O 81%", "motion": "bends H₂PO₄ groups"}, {"frequency_cm-1": 560, "symmetry": "Bu (⊥ b)", "relative_intensity": 2, "raman_active": false, "kinetic_energy": "O 67%, P 25%", "motion": "bends H₂PO₄ groups"}, {"frequency_cm-1": 568, "symmetry": "Bg", "relative_intensity": null, "raman_active": true, "kinetic_energy": "O 73%, P 22%", "motion": "bends H₂PO₄ groups"}, {"frequency_cm-1": 610, "symmetry": "Bg", "relative_intensity": null, "raman_active": true, "kinetic_energy": "O 84%, C 16%", "motion": "bends C₂O₄ groups"}, {"frequency_cm-1": 715, "symmetry": "Bg", "relative_intensity": null, "raman_active": true, "kinetic_energy": "H 94%", "motion": "bends H₂PO₄ groups"}, {"frequency_cm-1": 727, "symmetry": "Au (∥ b)", "relative_intensity": 2, "raman_active": false, "kinetic_energy": "H 95%", "motion": "bends H₂PO₄ groups"}, {"frequency_cm-1": 741, "symmetry": "Bu (⊥ b)", "relative_intensity": 0, "raman_active": false, "kinetic_energy": "H 58%, O 31%", "motion": "bends H₂PO₄ groups"}, {"frequency_cm-1": 768, "symmetry": "Ag", "relative_intensity": null, "raman_active": true, "kinetic_energy": "H 89%", "motion": "bends H₂PO₄ groups"}, {"frequency_cm-1": 815, "symmetry": "Bu (⊥ b)", "relative_intensity": 8, "raman_active": false, "kinetic_energy": "O 47%, H 38%", "motion": "bends C₂O₄ groups"}, {"frequency_cm-1": 852, "symmetry": "Ag", "relative_intensity": null, "raman_active": true, "kinetic_energy": "C 88%", "motion": "bends C₂O₄ groups"}, {"frequency_cm-1": 914, "symmetry": "Au (∥ b)", "relative_intensity": 0, "raman_active": false, "kinetic_energy": "O 91%", "motion": "stretches P–O symmetrically"}, {"frequency_cm-1": 919, "symmetry": "Ag", "relative_intensity": null, "raman_active": true, "kinetic_energy": "O 85%", "motion": "stretches P–O symmetrically"}, {"frequency_cm-1": 926, "symmetry": "Ag", "relative_intensity": null, "raman_active": true, "kinetic_energy": "O 75%, C 17%"}, {"frequency_cm-1": 969, "symmetry": "Bg", "relative_intensity": null, "raman_active": true, "kinetic_energy": "O 56%, P 29%", "motion": "stretches P–O antisymmetrically"}, {"frequency_cm-1": 991, "symmetry": "Bu (⊥ b)", "relative_intensity": 11, "raman_active": false, "kinetic_energy": "O 57%, P 32%", "motion": "stretches P–O antisymmetrically"}, {"frequency_cm-1": 1031, "symmetry": "Au (∥ b)", "relative_intensity": 21, "raman_active": false, "kinetic_energy": "O 59%, P 27%", "motion": "stretches P–O symmetrically"}, {"frequency_cm-1": 1092, "symmetry": "Ag", "relative_intensity": null, "raman_active": true, "kinetic_energy": "O 65%, P 34%", "motion": "stretches P–O symmetrically"}, {"frequency_cm-1": 1099, "symmetry": "Bu (⊥ b)", "relative_intensity": 14, "raman_active": false, "kinetic_energy": "O 50%, P 35%", "motion": "stretches P–O antisymmetrically"}, {"frequency_cm-1": 1113, "symmetry": "Bg", "relative_intensity": null, "raman_active": true, "kinetic_energy": "O 47%, P 30%, H 23%", "motion": "stretches P–O antisymmetrically"}, {"frequency_cm-1": 1136, "symmetry": "Au (∥ b)", "relative_intensity": 0, "raman_active": false, "kinetic_energy": "H 82%", "motion": "bends H₂PO₄ groups"}, {"frequency_cm-1": 1145, "symmetry": "Bg", "relative_intensity": null, "raman_active": true, "kinetic_energy": "H 54%, P 26%, O 19%", "motion": "bends H₂PO₄ groups"}, {"frequency_cm-1": 1165, "symmetry": "Ag", "relative_intensity": null, "raman_active": true, "kinetic_energy": "H 93%", "motion": "bends H₂PO₄ groups"}, {"frequency_cm-1": 1171, "symmetry": "Bu (⊥ b)", "relative_intensity": 7, "raman_active": false, "kinetic_energy": "H 66%, P 20%", "motion": "bends H₂PO₄ groups"}, {"frequency_cm-1": 1354, "symmetry": "Bu (⊥ b)", "relative_intensity": 4, "raman_active": false, "kinetic_energy": "O 54%, C 45%", "motion": "stretches C–O symmetrically"}, {"frequency_cm-1": 1477, "symmetry": "Ag", "relative_intensity": null, "raman_active": true, "kinetic_energy": "C 65%, O 35%", "motion": "stretches C–O symmetrically"}, {"frequency_cm-1": 1634, "symmetry": "Bg", "relative_intensity": null, "raman_active": true, "kinetic_energy": "C 75%, O 23%", "motion": "stretches C–O antisymmetrically"}, {"frequency_cm-1": 1671, "symmetry": "Au (∥ b)", "relative_intensity": 27, "raman_active": false, "kinetic_energy": "C 69%, O 30%", "motion": "stretches C–O antisymmetrically"}, {"frequency_cm-1": 3108, "symmetry": "Bg", "relative_intensity": null, "raman_active": true, "kinetic_energy": "H 93%", "motion": "stretches O–H"}, {"frequency_cm-1": 3125, "symmetry": "Bu (⊥ b)", "relative_intensity": 100, "raman_active": false, "kinetic_energy": "H 94%", "motion": "stretches O–H"}, {"frequency_cm-1": 3132, "symmetry": "Au (∥ b)", "relative_intensity": 18, "raman_active": false, "kinetic_energy": "H 93%", "motion": "stretches O–H"}, {"frequency_cm-1": 3179, "symmetry": "Ag", "relative_intensity": null, "raman_active": true, "kinetic_energy": "H 93%", "motion": "stretches O–H"}]}, "ground_state": {"method": "r²SCAN+U", "program": "dft", "energy_above_hull_meV_per_atom": 25, "magnetic_order": "antiferromagnetic"}, "notes_on_the_results": {"notes": ["The Born charges, as means over directions and each element's atoms, are 2.49 for Mn, 0.81 for H, 1.59 for C, 3.47 for P and −1.53 for O. A line's dipole needn't follow from the mean Born charges, since their principal values run from 0.31 to 1.77 for H, from 0.47 to 3.15 for C and from −2.52 to −0.59 for O."]}, "run_times": {"this_property": ["r²SCAN+U finite-difference Γ-point phonons with their ground state (44 atoms, 24 k-points, spin-polarised): 10 min on 16 vCPUs (Intel Xeon).", "r²SCAN+U single point with Berry-phase polarisation, 35 runs (44 atoms, 36 k-points, spin-polarised): 16 to 70 s each on 16 vCPUs, summing to 22 min.", "HSE06 single point (44 atoms, 6 k-points, spin-polarised): 27 s on 16 vCPUs (Intel Xeon).", "HSE06 DFPT permittivity and Born charges with their ground state (44 atoms, 6 k-points, spin-polarised): 11 min on 32 vCPUs (Intel Xeon).", "Together these used 15 vCPU-hours."]}}